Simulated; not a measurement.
{"material": "amorphous SiO₂/largely crystalline HfO₂ with an oxide layer of La", "family": "dipole layers between amorphous silica and largely crystalline hafnia", "design": {"dopant": "La", "codopant": null, "share": 50}, "added_cations_1e14_per_cm2": {"La": 7.26}, "method": "Learned potentials made this structure. NEP89 quenched the two films, and PET-MAD relaxed them, and then, with every mass set to 25 u, melted the middle of the stack at 5000 K, held it at 3200 K for 4.5 ps, cooled it to 1400 K in 9 ps and then to 100 K, and relaxed it. r²SCAN at 500 eV (PAW, Γ point, dipole correction) then relaxed it for up to 12 steps, towards 0.12 eV/Å. Atoms tagged 0 stayed where the potentials put them, and those tagged 2 moved as one body. The undoped stacks' and crystalline oxides' values were calculated beforehand in the DFT code, with the same PAW files. A threshold shift is the vacuum step of a blank, which is the same stack with a layer of HfO₂, less this stack's.", "check_against_measurements": "This method missed its check: for six elements, differences between mean shifts were 0.32 V off, where 0.25 was allowed and predicting no change gives 0.44. That supports a large change's direction, and not its size. The other quantities are unchecked.", "limits": "There is no silicon channel, gate metal or fixed charge, and the layer was put at the interface by hand. The potentials have no explicit long-range electrostatics. PET-MAD's energies favour large dipoles more than r²SCAN's do, so it probably exaggerates differences between layers. The slab's free faces can set its gap. The melt's height is fixed by an assumed volume for each oxide, which the added thickness mostly repeats.", "note": "This is one small glass. Its step scatters from glass to glass by 0.6 to 1.2 V, depending on the layer, so only the mean of many is a prediction. A state's shares are as the DFT code divides it among the atoms, and another division would give other shares.", "zero_of_the_shifts": "The blank only adds HfO₂ to HfO₂, which should shift nothing, yet its vacuum step lies 0.26 ± 0.05 V from that of the stack with no layer, for an unknown cause. So the zero of these shifts is unsure by about that much, and those from the blank were mostly more negative than the measured ones.", "threshold_shift_of_all_cells_V": {"mean": -0.573, "standard_error": 0.06, "cells": 127, "mean_from_the_stack_with_no_layer": -0.309}, "r2SCAN": {"vacuum_step_hafnia_less_silica_eV": -1.702, "slab_gap_eV": 4.287, "highest_filled_state_shares": {"O": 0.95, "Si": 0.04, "Hf": 0.0, "La": 0.01}, "lowest_empty_state_shares": {"O": 0.39, "Si": 0.0, "Hf": 0.6, "La": 0.01}, "threshold_shift_V": 0.413, "largest_force_left_eV_per_angstrom": 0.203, "dopants": {"La": {"effective_coordination_number": 5.77, "oxygen_bond_angstrom": 2.441, "share_of_its_oxygens_on_Si": 0.46, "share_of_its_oxygens_on_Hf": 0.65}}, "Si_O_Si_bridges": 41, "oxygens_on_one_Si": 15, "O_O_bonds": 0}, "structure_from_the_learned_potentials": {"cell_angstrom": [10.5, 10.5, 29.0], "elements": "O O O Si O Si Si Si Si O O O Si O O Si O O Si O Si O O Si O Si O Si O Si O O O O O Si O O Si O Si O O O O O O Si O O O O O O O Si O Si Si Si Si O Si O O O O O Si O O O O Hf O Hf Hf O O O O O O O O O Hf Hf O O O Hf O Hf O O O O Hf O Hf O O O Hf O Hf Hf O O O O Hf Hf Hf O Hf Hf O Hf O O O Hf Hf Hf O O O Hf O Hf O O O O O O O O Hf O O O O O O La La La O O La La O O La O O O O La La O", "tags": "10100111100101111100001100001000111111010101001000010001111010110101010022122122122221112121112222212211211121221221111211112212122111212111122211111111111111111111", "positions_angstrom": [[2.688, 5.007, 10.184], [8.64, 5.703, 7.363], [2.189, 9.799, 8.979], [5.654, 4.928, 6.554], [6.681, 10.021, 8.663], [5.987, 0.958, 8.95], [9.533, 0.302, 10.794], [0.888, 7.531, 11.973], [1.561, 4.788, 9.068], [6.353, 4.644, 8.0], [8.553, 8.902, 7.245], [8.111, 4.131, 14.493], [1.719, 0.686, 8.344], [5.848, 1.329, 12.165], [6.701, 1.985, 15.014], [7.286, 1.569, 11.471], [4.662, 9.532, 12.098], [6.959, 1.894, 9.899], [2.967, 1.622, 5.775], [2.766, 3.223, 5.464], [8.082, 9.222, 8.743], [2.188, 3.916, 7.833], [8.001, 7.792, 9.596], [0.558, 2.599, 10.502], [8.873, 7.211, 5.216], [7.969, 4.474, 8.21], [9.904, 9.843, 5.204], [2.728, 4.519, 6.418], [5.696, 3.889, 13.505], [0.227, 0.651, 5.745], [0.451, 7.987, 6.586], [4.494, 1.259, 5.282], [7.876, 2.726, 12.459], [9.284, 10.05, 9.406], [8.362, 5.003, 9.701], [2.493, 8.249, 9.299], [1.539, 1.698, 9.587], [7.496, 6.126, 11.728], [8.563, 2.838, 5.822], [1.088, 2.982, 11.985], [8.208, 5.837, 5.793], [4.685, 0.707, 9.906], [2.876, 1.287, 7.369], [3.317, 1.365, 12.148], [8.455, 3.114, 7.436], [5.592, 3.574, 5.688], [0.389, 10.447, 11.492], [9.53, 8.482, 6.032], [0.432, 0.506, 7.361], [6.58, 5.996, 5.745], [1.726, 0.815, 5.083], [1.316, 7.776, 10.345], [4.114, 5.325, 6.679], [0.811, 6.047, 8.372], [7.326, 1.817, 5.407], [8.454, 6.49, 10.484], [3.27, 4.42, 14.149], [5.778, 6.845, 16.614], [3.887, 8.106, 11.795], [1.43, 6.865, 7.12], [4.561, 0.552, 11.545], [1.761, 5.754, 5.969], [7.054, 3.081, 13.867], [0.313, 3.984, 9.717], [8.563, 4.352, 5.137], [0.082, 8.463, 13.165], [5.712, 1.647, 7.521], [3.854, 8.034, 10.16], [5.797, 2.002, 5.95], [9.58, 1.921, 10.518], [2.737, 7.598, 7.75], [9.898, 2.016, 5.441], [8.096, 3.055, 22.104], [9.57, 10.054, 23.488], [1.273, 3.018, 18.293], [9.572, 3.054, 23.488], [1.733, 8.304, 22.385], [6.914, 8.297, 20.31], [0.366, 4.802, 23.856], [2.846, 6.554, 22.1], [0.508, 1.496, 14.824], [5.567, 6.556, 21.906], [8.425, 1.305, 23.917], [3.174, 4.804, 23.914], [8.094, 6.557, 22.104], [1.461, 4.742, 20.313], [5.734, 9.919, 19.713], [1.989, 5.755, 14.883], [0.365, 8.305, 23.859], [1.307, 10.266, 18.152], [5.566, 10.054, 21.907], [8.158, 8.326, 17.607], [6.693, 6.768, 18.037], [5.799, 3.127, 19.603], [0.319, 3.053, 21.9], [5.614, 1.304, 23.863], [2.848, 3.054, 22.1], [8.425, 8.306, 23.917], [4.32, 3.053, 23.49], [4.256, 7.283, 16.582], [6.983, 1.306, 22.392], [3.172, 1.305, 23.913], [0.439, 4.551, 15.031], [1.528, 1.289, 20.269], [6.984, 4.805, 22.39], [9.052, 9.455, 16.188], [5.705, 6.64, 19.86], [0.16, 10.101, 19.781], [0.317, 10.053, 21.901], [4.376, 5.441, 19.008], [0.317, 6.555, 21.901], [8.426, 4.807, 23.916], [0.132, 6.604, 19.749], [6.981, 8.306, 22.393], [1.735, 4.803, 22.385], [1.38, 7.558, 15.568], [2.622, 4.687, 18.622], [0.945, 2.866, 16.095], [2.584, 4.593, 16.595], [4.317, 10.054, 23.491], [9.565, 4.844, 19.322], [3.868, 2.924, 19.018], [6.47, 1.327, 20.22], [2.658, 1.326, 18.453], [1.734, 1.305, 22.384], [9.57, 6.555, 23.488], [1.382, 8.337, 20.255], [5.614, 4.804, 23.861], [9.414, 6.898, 16.922], [4.317, 6.553, 23.491], [5.569, 3.054, 21.906], [9.967, 7.947, 15.055], [6.709, 4.805, 20.278], [4.163, 0.084, 18.615], [3.172, 8.304, 23.912], [9.598, 2.88, 16.932], [0.365, 1.305, 23.856], [9.528, 8.382, 19.207], [5.964, 5.348, 15.991], [7.01, 9.95, 18.132], [10.425, 3.057, 19.796], [2.845, 10.055, 22.101], [8.094, 10.055, 22.104], [5.613, 8.304, 23.866], [6.809, 7.832, 15.85], [2.785, 1.847, 16.484], [9.507, 1.286, 19.439], [9.77, 4.717, 12.808], [8.04, 1.199, 16.876], [6.52, 6.36, 13.662], [8.141, 0.2, 11.649], [2.401, 8.387, 12.439], [1.568, 0.189, 13.284], [3.473, 3.935, 11.967], [6.627, 3.038, 17.802], [8.926, 6.536, 14.253], [2.77, 8.354, 17.982], [1.51, 6.404, 18.367], [1.303, 6.117, 12.886], [4.479, 8.214, 19.566], [4.561, 6.844, 12.505], [8.404, 4.865, 16.781], [4.638, 3.35, 15.778], [9.901, 6.652, 11.29]]}, "structure_after_r2SCAN": {"cell_angstrom": [10.5, 10.5, 29.0], "elements": "O O O Si O Si Si Si Si O O O Si O O Si O O Si O Si O O Si O Si O Si O Si O O O O O Si O O Si O Si O O O O O O Si O O O O O O O Si O Si Si Si Si O Si O O O O O Si O O O O Hf O Hf Hf O O O O O O O O O Hf Hf O O O Hf O Hf O O O O Hf O Hf O O O Hf O Hf Hf O O O O Hf Hf Hf O Hf Hf O Hf O O O Hf Hf Hf O O O Hf O Hf O O O O O O O O Hf O O O O O O La La La O O La La O O La O O O O La La O", "tags": "10100111100101111100001100001000111111010101001000010001111010110101010022122122122221112121112222212211211121221221111211112212122111212111122211111111111111111111", "positions_angstrom": [[2.72, 5.072, 10.136], [8.64, 5.703, 7.363], [2.223, 9.818, 8.975], [5.654, 4.928, 6.554], [6.681, 10.021, 8.663], [5.943, 0.932, 8.936], [9.501, 0.34, 10.741], [0.721, 7.694, 11.882], [1.573, 4.802, 9.063], [6.353, 4.644, 8.0], [8.553, 8.902, 7.245], [7.886, 4.262, 14.305], [1.719, 0.686, 8.344], [5.811, 1.27, 12.134], [6.474, 2.092, 14.769], [7.224, 1.561, 11.419], [4.603, 9.487, 12.106], [6.901, 1.899, 9.859], [2.967, 1.622, 5.775], [2.766, 3.223, 5.464], [8.082, 9.222, 8.743], [2.188, 3.916, 7.833], [7.91, 7.786, 9.52], [0.515, 2.583, 10.471], [8.873, 7.211, 5.216], [7.969, 4.474, 8.21], [9.904, 9.843, 5.204], [2.728, 4.519, 6.418], [5.534, 3.967, 13.185], [0.227, 0.651, 5.745], [0.451, 7.987, 6.586], [4.494, 1.259, 5.282], [7.793, 2.776, 12.328], [9.296, 10.01, 9.402], [8.389, 4.988, 9.686], [2.446, 8.255, 9.288], [1.539, 1.732, 9.561], [7.374, 6.138, 11.582], [8.563, 2.838, 5.822], [0.997, 2.875, 11.99], [8.208, 5.837, 5.793], [4.645, 0.659, 9.9], [2.876, 1.287, 7.369], [3.274, 1.308, 12.165], [8.455, 3.114, 7.436], [5.592, 3.574, 5.688], [0.375, 10.524, 11.417], [9.53, 8.482, 6.032], [0.432, 0.506, 7.361], [6.58, 5.996, 5.745], [1.726, 0.815, 5.083], [1.191, 7.855, 10.27], [4.114, 5.325, 6.679], [0.811, 6.047, 8.372], [7.326, 1.817, 5.407], [8.387, 6.509, 10.394], [3.024, 4.369, 13.914], [5.282, 6.915, 16.183], [3.65, 8.174, 11.868], [1.43, 6.865, 7.12], [4.512, 0.501, 11.541], [1.761, 5.754, 5.969], [6.873, 3.193, 13.65], [0.344, 4.025, 9.78], [8.563, 4.352, 5.137], [-0.196, 8.587, 13.036], [5.712, 1.647, 7.521], [3.734, 7.982, 10.242], [5.797, 2.002, 5.95], [9.531, 1.938, 10.383], [2.737, 7.598, 7.75], [9.898, 2.016, 5.441], [7.566, 3.218, 21.632], [9.04, 10.218, 23.016], [0.957, 3.156, 17.878], [9.042, 3.218, 23.017], [1.203, 8.467, 21.913], [6.426, 8.471, 19.815], [-0.164, 4.966, 23.384], [2.316, 6.717, 21.629], [-0.169, 1.76, 14.633], [5.037, 6.719, 21.435], [7.895, 1.469, 23.445], [2.644, 4.968, 23.443], [7.564, 6.721, 21.633], [0.993, 4.788, 19.863], [5.25, 10.104, 19.237], [2.061, 5.997, 14.643], [-0.165, 8.468, 23.387], [0.812, 10.411, 17.636], [5.036, 10.218, 21.436], [7.615, 8.512, 17.314], [6.176, 6.901, 17.609], [5.355, 3.342, 19.16], [-0.211, 3.217, 21.429], [5.084, 1.467, 23.392], [2.318, 3.218, 21.628], [7.895, 8.47, 23.445], [3.79, 3.216, 23.019], [3.705, 7.167, 16.045], [6.453, 1.469, 21.92], [2.642, 1.468, 23.442], [0.329, 4.844, 14.768], [1.098, 1.426, 19.792], [6.455, 4.969, 21.919], [8.658, 9.504, 15.907], [5.242, 6.785, 19.439], [-0.3, 10.287, 19.334], [-0.213, 10.216, 21.43], [4.051, 5.347, 18.769], [-0.213, 6.718, 21.43], [7.896, 4.97, 23.444], [-0.432, 6.855, 19.092], [6.451, 8.469, 21.922], [1.205, 4.966, 21.913], [1.106, 7.68, 15.413], [2.246, 4.788, 18.277], [0.58, 3.138, 15.771], [2.366, 4.691, 16.287], [3.787, 10.217, 23.02], [9.085, 5.018, 18.955], [3.527, 2.955, 18.367], [5.94, 1.488, 19.773], [2.2, 1.419, 17.966], [1.204, 1.468, 21.913], [9.04, 6.718, 23.016], [0.881, 8.507, 19.741], [5.084, 4.967, 23.389], [9.09, 7.046, 17.096], [3.788, 6.716, 23.019], [5.039, 3.217, 21.435], [9.729, 8.079, 14.871], [6.338, 4.99, 19.84], [3.678, 0.144, 18.098], [2.642, 8.468, 23.441], [9.291, 3.191, 16.801], [-0.165, 1.469, 23.384], [8.953, 8.73, 18.908], [5.586, 5.423, 15.622], [6.564, 10.186, 17.689], [9.983, 3.254, 19.283], [2.315, 10.218, 21.629], [7.564, 10.219, 21.632], [5.083, 8.468, 23.394], [6.273, 7.993, 15.485], [2.311, 1.892, 15.957], [9.052, 1.45, 18.96], [9.683, 4.798, 12.706], [7.927, 1.346, 16.476], [6.336, 6.439, 13.437], [8.125, 0.225, 11.611], [2.17, 8.629, 12.396], [1.324, 0.509, 13.298], [3.47, 3.822, 11.813], [6.293, 3.226, 17.426], [8.646, 6.636, 14.287], [2.284, 8.509, 17.543], [1.169, 6.507, 17.992], [1.17, 6.313, 12.764], [4.015, 8.308, 19.063], [4.127, 6.909, 12.741], [7.957, 5.047, 16.607], [4.356, 3.315, 15.578], [9.777, 6.754, 11.231]]}, "run_times": ["melt and quench of 2 cells with the learned potential PET-MAD, 64 runs (164 atoms): 2,375 to 5,383 s each on 4 vCPUs (AMD EPYC, Intel Xeon).", "r²SCAN relaxation, 128 runs (164 atoms): 133 to 978 s each on 16 vCPUs (AMD EPYC, Intel Xeon).", "HSE06 single point, 4 runs (164 atoms): 462 to 799 s each on 16 vCPUs (AMD EPYC, Intel Xeon)."]}